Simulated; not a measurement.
{"formula": "LiP4N7", "space_group": "C2/c", "property": "relaxed structure and formation energy", "method": {"name": "r²SCAN", "program": "dft", "known_error": "On compounds other than oxides and halides in our tests, it missed measured formation enthalpies by 0.06 eV per atom and volumes by 1.6% on average. Its competing phases and elements may have used any of our builds. Put on one zero, their energies agreed within 0.13 meV per atom in nine of ten, but about one magnetic run in fifty ended in another state."}, "notes": ["A learned potential took the relaxation's first steps, and DFT finished it. No distortion of lower symmetry was looked for, except any that an order of spins or orbitals brings, so the crystal may be unstable against one.", "The hull is built from a list of measured and predicted phases of these elements, in the same method. Most of those were relaxed by a learned potential and then loosely by DFT, which in a few left the potential's cell as it was.", "A label such as P1 counts that element's sites, in the structure's order.", "The formation energy is relative to bcc Li, black P (measured enthalpies usually start from red P or else from white P, which lies higher) and N₂ molecules.", "Our list of phases has no other structure of this formula, so none was compared.", "The gap in r²SCAN is typically 20 to 30% too narrow, by our tests."], "structure": {"cell": {"a": 11.897, "b": 8.315, "c": 5.122, "beta": 101.41}, "sites": [["Li", "4e", 0, 0.2126, 0.25], ["P", "8f", 0.1226, 0.4235, 0.7751], ["P", "8f", 0.1615, 0.0752, 0.8226], ["N", "4e", 0, 0.4972, 0.25], ["N", "8f", 0.1208, 0.064, 0.1034], ["N", "8f", 0.1301, 0.2444, 0.6809], ["N", "8f", 0.1914, 0.4553, 0.0899]], "relaxed_in": "r²SCAN", "before_relaxation": {"source": "a guess, made by putting other elements into another crystal's structure, and relaxing or resizing it with learned potentials", "space_group": "C2/c", "cell": {"a": 11.958, "b": 8.368, "c": 5.138, "beta": 101.61}, "sites": [["Li", "4e", 0, 0.2021, 0.25], ["P", "8f", 0.1226, 0.4224, 0.775], ["P", "8f", 0.1623, 0.0749, 0.8216], ["N", "4e", 0, 0.5017, 0.25], ["N", "8f", 0.1212, 0.063, 0.1013], ["N", "8f", 0.132, 0.2441, 0.6824], ["N", "8f", 0.1911, 0.4565, 0.0898]]}}, "values": {"formation_energy_eV_per_atom": -0.615, "energy_above_hull_meV_per_atom": 0, "cohesive_energy_eV_per_atom": 4.67, "band_gap_eV": 4.34, "gap_is_direct": false, "least_direct_gap_eV": 4.35, "density_g_per_cm3": 3.06, "volume_Å3_per_atom": 10.35, "magnetic_order": "none", "dimensions_of_bonding": 3, "is_polar": false, "nearest_neighbours_Å": {"P–N": 1.57, "Li–N": 2.14}, "neighbours": {"Li": "5 N (2 at 2.14, 1 at 2.37 and 2 at 2.45 Å) [distorted LiN₅ trigonal bipyramid]", "P1 and P2": "4 N at 1.57 to 1.74 Å", "N1 and N2": "2 P at 1.58 to 1.62 Å (124 to 131° apart) and 1 Li at 2.14 to 2.37 Å", "N3": "2 P at 1.57 and 1.59 Å (136° apart) and 1 Li at 2.45 Å", "N4": "3 P (1 at 1.68, 1 at 1.70 and 1 at 1.74 Å)"}, "lowest_mixture_of_other_formulas": [{"formula": "P3N5", "space_group": "C2/c", "share_of_atoms": 0.667, "formation_energy_eV_per_atom": -0.421, "structure_is_from": "the Materials Project"}, {"formula": "LiPN2", "space_group": "I-42d", "share_of_atoms": 0.333, "formation_energy_eV_per_atom": -0.965, "structure_is_from": "the Materials Project"}], "energy_above_that_mixture_meV_per_atom": -12}, "notes_on_the_results": {"notes": ["Through its 5 N, Li shares corners with 10 P. Through its 4 N, P1 shares corners with 2 Li and 6 P (P–N–P 116 to 136°). Through its 4 N, P2 shares corners with 3 Li and 5 P (P–N–P 120 to 136°).", "The relaxed crystal is itself among the listed phases, one built by analogy with a form of NaP₄N₇.", "No moments survive from a start with parallel spins.", "The band gap is indirect, from the zone-boundary point k = (1, 0, 0) to a point near k = (0, 0.41, 0). The least direct gap lies at a point near k = (0, 0.42, 0). Here k is in the reciprocal axes of the conventional cell."]}, "run_times": {"relaxation_and_ground_state": ["The learned potential PET-MAD, first guess at the structure, which DFT may not use (24 atoms): 17 s on 4 vCPUs (AMD EPYC).", "r²SCAN single point, 2 runs (24 atoms): 7 s (175 k-points) and 15 s (45 k-points, spin-polarised) on 16 vCPUs (Intel Xeon).", "r²SCAN relaxation (24 atoms, 45 k-points, 6 steps): 8 s on 16 vCPUs (Intel Xeon).", "r²SCAN single point with band energies, 2 runs (24 atoms, 45 k-points): 8 s (bands at 26 k-points) and 17 s (bands at 108 k-points) on 16 vCPUs (Intel Xeon).", "Together these used 16 vCPU-minutes."]}}